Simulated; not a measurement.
{"material": "amorphous SiO₂/largely crystalline HfO₂ with an oxide layer of 75% Pb and 25% Cs", "family": "dipole layers between amorphous silica and largely crystalline hafnia", "design": {"dopant": "Cs", "codopant": "Pb", "share": 75}, "added_cations_1e14_per_cm2": {"Cs": 1.81, "Pb": 5.44}, "method": "Learned potentials made this structure. NEP89 quenched the two films, and PET-MAD relaxed them, and then, with every mass set to 25 u, melted the middle of the stack at 5000 K, held it at 3200 K for 4.5 ps, cooled it to 1400 K in 9 ps and then to 100 K, and relaxed it. r²SCAN at 500 eV (PAW, Γ point, dipole correction) then relaxed it for up to 12 steps, towards 0.12 eV/Å. Atoms tagged 0 stayed where the potentials put them, and those tagged 2 moved as one body. The undoped stacks' and crystalline oxides' values were calculated beforehand in the DFT code, with the same PAW files. A threshold shift is the vacuum step of a blank, which is the same stack with a layer of HfO₂, less this stack's.", "check_against_measurements": "This method missed its check: for six elements, differences between mean shifts were 0.32 V off, where 0.25 was allowed and predicting no change gives 0.44. That supports a large change's direction, and not its size. The other quantities are unchecked. No measured shift was compared for Cs. No measured shift was compared for Pb.", "limits": "There is no silicon channel, gate metal or fixed charge, and the layer was put at the interface by hand. The potentials have no explicit long-range electrostatics. PET-MAD's energies favour large dipoles more than r²SCAN's do, so it probably exaggerates differences between layers. The slab's free faces can set its gap. The melt's height is fixed by an assumed volume for each oxide, which the added thickness mostly repeats.", "note": "This is one small glass. Its step scatters from glass to glass by 0.6 to 1.2 V, depending on the layer, so only the mean of many is a prediction. A state's shares are as the DFT code divides it among the atoms, and another division would give other shares.", "zero_of_the_shifts": "The blank only adds HfO₂ to HfO₂, which should shift nothing, yet its vacuum step lies 0.26 ± 0.05 V from that of the stack with no layer, for an unknown cause. So the zero of these shifts is unsure by about that much, and those from the blank were mostly more negative than the measured ones.", "threshold_shift_of_all_cells_V": {"mean": -1.32, "standard_error": 0.08, "cells": 127, "mean_from_the_stack_with_no_layer": -1.052}, "r2SCAN": {"vacuum_step_hafnia_less_silica_eV": 0.244, "slab_gap_eV": 2.809, "highest_filled_state_shares": {"Si": 0.01, "O": 0.87, "Hf": 0.03, "Pb": 0.09, "Cs": 0.0}, "lowest_empty_state_shares": {"Si": 0.02, "O": 0.36, "Hf": 0.0, "Pb": 0.61, "Cs": 0.0}, "threshold_shift_V": -0.865, "largest_force_left_eV_per_angstrom": 0.134, "dopants": {"Cs": {"effective_coordination_number": 7.34, "oxygen_bond_angstrom": 3.167, "share_of_its_oxygens_on_Si": 0.57, "share_of_its_oxygens_on_Hf": 0.57}, "Pb": {"effective_coordination_number": 3.1, "oxygen_bond_angstrom": 2.309, "share_of_its_oxygens_on_Si": 0.71, "share_of_its_oxygens_on_Hf": 0.47}}, "Si_O_Si_bridges": 41, "oxygens_on_one_Si": 14, "O_O_bonds": 0}, "structure_from_the_learned_potentials": {"cell_angstrom": [10.5, 10.5, 30.0], "elements": "Si O O Si Si O O O O Si O O O Si O Si O Si O O O O Si O Si Si Si Si O O Si O O O Si Si Si Si O O O O Si O O O Si O O O O O O O O Si O O O O O O O O O Si O Si O Si O Si O O O Hf O O Hf O Hf Hf Hf O O Hf Hf O Hf O O O Hf O Hf O O O O O Hf Hf O O Hf O Hf O O O O O O Hf Hf O O Hf O O O O O Hf O Hf O O O Hf O Hf O O O Hf Hf O O Hf O O O O Pb O Cs O O O Cs Pb O Pb Pb O Pb O Pb", "tags": "011110101110101011011100011100110011010010000101001111111101111000100001212211212121211222211211112122212211112111122122121122222212211212112121111111111111111", "positions_angstrom": [[6.169, 8.598, 8.527], [0.62, 2.474, 12.228], [9.856, 3.096, 9.922], [9.975, 9.982, 10.802], [8.095, 8.123, 12.118], [3.147, 6.063, 6.768], [3.81, 5.438, 10.01], [7.966, 6.501, 6.024], [5.451, 8.208, 9.965], [7.24, 0.092, 17.255], [9.065, 4.972, 14.685], [3.481, 0.656, 8.187], [2.562, 4.392, 17.34], [1.668, 5.991, 7.458], [6.635, 8.862, 12.281], [1.436, 3.488, 6.158], [0.885, 0.024, 11.305], [1.595, 1.154, 12.208], [7.749, 8.847, 8.718], [0.326, 6.641, 13.434], [5.08, 1.239, 10.19], [2.109, 7.02, 11.476], [9.06, 3.06, 6.504], [9.16, 4.525, 7.149], [2.323, 1.757, 8.375], [0.113, 3.736, 11.239], [3.955, 5.259, 17.269], [2.336, 5.89, 10.312], [2.502, 4.258, 5.145], [5.231, 5.897, 5.368], [8.88, 7.909, 9.359], [8.215, 7.311, 10.715], [0.892, 1.212, 8.897], [1.892, 6.64, 8.938], [5.225, 8.248, 11.598], [9.462, 5.732, 13.362], [6.396, 6.218, 6.512], [3.189, 9.565, 13.465], [6.425, 4.864, 7.449], [9.197, 1.808, 7.538], [8.329, 6.958, 13.199], [5.918, 7.503, 7.367], [6.14, 3.351, 6.872], [2.119, 2.193, 6.823], [5.834, 2.175, 7.941], [3.045, 2.769, 9.455], [3.899, 4.96, 5.795], [4.043, 9.278, 12.075], [10.445, 3.09, 5.564], [4.702, 3.563, 6.123], [2.438, 8.164, 13.841], [3.048, 1.612, 11.758], [1.338, 4.643, 10.729], [9.59, 4.687, 12.086], [5.136, 6.75, 12.179], [4.027, 2.387, 10.745], [4.86, 3.457, 11.581], [9.139, 0.625, 9.994], [7.493, 2.953, 5.989], [2.629, 5.472, 13.586], [9.128, 9.392, 12.08], [10.185, 8.756, 9.766], [3.893, 5.963, 18.81], [9.209, 6.753, 8.355], [0.376, 6.528, 6.537], [5.028, 0.92, 8.606], [8.702, 9.902, 17.351], [9.854, 1.72, 9.02], [5.696, 10.062, 8.106], [9.309, 6.097, 6.907], [1.32, 4.409, 7.518], [1.904, 6.79, 13.066], [7.398, 10.037, 23.037], [3.895, 8.679, 19.183], [2.145, 2.301, 24.802], [5.649, 3.673, 23.327], [0.456, 5.87, 19.167], [9.114, 4.723, 17.416], [3.9, 6.256, 24.43], [2.151, 8.648, 21.138], [2.148, 3.671, 23.329], [5.631, 9.881, 19.572], [9.148, 8.923, 23.33], [0.361, 0.634, 19.128], [5.651, 5.111, 24.853], [7.398, 2.043, 20.714], [0.432, 7.26, 20.71], [7.397, 7.511, 22.846], [0.4, 6.258, 24.43], [0.396, 7.51, 22.845], [9.148, 7.552, 24.803], [5.567, 6.128, 20.871], [2.091, 10.004, 19.364], [5.65, 10.361, 24.852], [2.067, 4.588, 19.452], [4.013, 0.719, 19.161], [9.146, 6.149, 20.899], [9.162, 3.365, 21.172], [2.145, 7.551, 24.805], [9.029, 0.837, 20.779], [2.148, 8.922, 23.331], [7.4, 6.258, 24.429], [3.893, 7.51, 22.846], [5.564, 8.633, 21.211], [0.398, 1.008, 24.427], [0.398, 10.035, 23.039], [0.35, 1.999, 20.703], [7.349, 5.936, 19.109], [4.325, 10.009, 14.56], [4.044, 6.23, 15.996], [0.394, 2.259, 22.843], [7.394, 8.754, 19.43], [0.408, 3.345, 19.205], [9.161, 4.698, 19.394], [7.402, 7.239, 20.728], [9.148, 10.361, 24.853], [3.892, 2.259, 22.844], [5.743, 4.62, 19.476], [0.4, 4.787, 23.04], [2.149, 10.36, 24.854], [2.113, 3.392, 21.181], [5.646, 2.302, 24.798], [0.437, 8.612, 19.144], [3.87, 7.292, 20.703], [2.151, 5.11, 24.855], [3.899, 1.008, 24.428], [9.146, 2.302, 24.799], [3.899, 4.786, 23.04], [5.646, 7.552, 24.801], [9.149, 3.673, 23.327], [7.401, 3.425, 19.279], [7.399, 1.009, 24.426], [3.898, 10.035, 23.04], [5.717, 0.86, 20.985], [2.244, 6.092, 20.881], [5.648, 8.923, 23.329], [3.916, 2.017, 20.793], [7.394, 2.262, 22.843], [5.66, 3.402, 21.198], [9.248, 9.829, 19.384], [9.15, 5.111, 24.853], [9.256, 8.644, 21.159], [7.399, 4.788, 23.037], [2.39, 10.395, 17.352], [7.576, 5.659, 16.351], [7.149, 0.804, 18.782], [10.251, 2.301, 16.21], [3.905, 3.364, 19.321], [7.049, 0.952, 15.887], [5.382, 4.445, 17.38], [0.545, 7.017, 16.502], [4.685, 5.213, 13.95], [2.031, 0.252, 13.516], [3.722, 1.773, 17.231], [6.163, 0.614, 13.909], [5.856, 9.692, 17.406], [3.904, 8.695, 16.656], [2.156, 0.892, 20.875], [5.837, 5.161, 10.489]]}, "structure_after_r2SCAN": {"cell_angstrom": [10.5, 10.5, 30.0], "elements": "Si O O Si Si O O O O Si O O O Si O Si O Si O O O O Si O Si Si Si Si O O Si O O O Si Si Si Si O O O O Si O O O Si O O O O O O O O Si O O O O O O O O O Si O Si O Si O Si O O O Hf O O Hf O Hf Hf Hf O O Hf Hf O Hf O O O Hf O Hf O O O O O Hf Hf O O Hf O Hf O O O O O O Hf Hf O O Hf O O O O O Hf O Hf O O O Hf O Hf O O O Hf Hf O O Hf O O O O Pb O Cs O O O Cs Pb O Pb Pb O Pb O Pb", "tags": "011110101110101011011100011100110011010010000101001111111101111000100001212211212121211222211211112122212211112111122122121122222212211212112121111111111111111", "positions_angstrom": [[6.169, 8.598, 8.527], [0.676, 2.439, 12.195], [9.882, 3.1, 9.899], [9.969, 9.963, 10.824], [8.131, 8.029, 12.14], [3.147, 6.063, 6.768], [3.847, 5.391, 9.843], [7.966, 6.501, 6.024], [5.48, 8.196, 9.964], [7.517, -1.397, 17.207], [9.244, 4.824, 14.665], [3.481, 0.656, 8.187], [2.871, 2.758, 17.27], [1.668, 5.991, 7.458], [6.653, 8.736, 12.338], [1.436, 3.488, 6.158], [0.878, -0.028, 11.362], [1.636, 1.104, 12.224], [7.749, 8.847, 8.718], [0.412, 6.542, 13.372], [5.102, 1.266, 10.179], [2.258, 6.919, 11.479], [9.06, 3.06, 6.504], [9.16, 4.525, 7.149], [2.323, 1.757, 8.375], [0.157, 3.707, 11.226], [4.217, 3.698, 17.245], [2.395, 5.838, 10.27], [2.502, 4.258, 5.145], [5.231, 5.897, 5.368], [8.875, 7.905, 9.364], [8.215, 7.275, 10.704], [0.892, 1.212, 8.897], [1.892, 6.64, 8.938], [5.247, 8.166, 11.599], [9.543, 5.651, 13.369], [6.396, 6.218, 6.512], [3.259, 9.484, 13.489], [6.425, 4.864, 7.449], [9.197, 1.808, 7.538], [8.4, 6.862, 13.197], [5.918, 7.503, 7.367], [6.14, 3.351, 6.872], [2.119, 2.193, 6.823], [5.834, 2.175, 7.941], [3.046, 2.769, 9.439], [3.899, 4.96, 5.795], [4.087, 9.214, 12.076], [10.445, 3.09, 5.564], [4.702, 3.563, 6.123], [2.441, 8.121, 13.81], [3.07, 1.543, 11.71], [1.399, 4.602, 10.717], [9.619, 4.648, 12.044], [5.157, 6.647, 12.099], [4.017, 2.377, 10.731], [4.784, 3.498, 11.563], [9.157, 0.625, 10.012], [7.493, 2.953, 5.989], [2.758, 5.479, 13.703], [9.115, 9.341, 12.083], [10.179, 8.753, 9.767], [4.177, 4.242, 18.834], [9.209, 6.753, 8.355], [0.376, 6.528, 6.537], [5.028, 0.92, 8.606], [8.992, 8.442, 17.299], [9.854, 1.72, 9.02], [5.696, 10.062, 8.106], [9.309, 6.097, 6.907], [1.32, 4.409, 7.518], [1.988, 6.725, 13.066], [7.719, 8.298, 22.936], [4.234, 6.951, 19.028], [2.465, 0.563, 24.702], [5.969, 1.934, 23.227], [0.786, 4.16, 19.077], [9.399, 3.107, 17.245], [4.221, 4.518, 24.33], [2.486, 6.932, 21.016], [2.469, 1.933, 23.229], [5.922, 8.185, 19.452], [9.468, 7.185, 23.229], [0.722, -1.074, 19.015], [5.972, 3.373, 24.753], [7.697, 0.347, 20.61], [0.743, 5.542, 20.615], [7.717, 5.773, 22.745], [0.721, 4.52, 24.33], [0.716, 5.772, 22.745], [9.469, 5.814, 24.703], [5.905, 4.413, 20.791], [2.446, 8.276, 19.265], [5.97, 8.623, 24.752], [2.378, 2.9, 19.409], [4.301, -0.993, 19.072], [9.44, 4.431, 20.75], [9.485, 1.644, 21.056], [2.466, 5.813, 24.705], [9.339, -0.872, 20.63], [2.468, 7.184, 23.231], [7.72, 4.519, 24.329], [4.214, 5.772, 22.746], [5.888, 6.913, 21.086], [0.719, -0.73, 24.327], [0.719, 8.297, 22.939], [0.668, 0.282, 20.601], [7.634, 4.295, 18.964], [4.405, 9.762, 14.605], [4.2, 4.84, 16.137], [0.715, 0.521, 22.743], [7.726, 7.102, 19.303], [0.72, 1.639, 19.093], [9.493, 2.992, 19.25], [7.717, 5.572, 20.616], [9.469, 8.623, 24.753], [4.212, 0.521, 22.744], [6.051, 2.935, 19.402], [0.72, 3.049, 22.94], [2.47, 8.622, 24.753], [2.423, 1.664, 21.078], [5.966, 0.564, 24.698], [0.753, 6.894, 19.047], [4.19, 5.592, 20.597], [2.472, 3.371, 24.754], [4.219, -0.73, 24.328], [9.466, 0.564, 24.699], [4.219, 3.048, 22.939], [5.966, 5.814, 24.701], [9.469, 1.935, 23.227], [7.72, 1.776, 19.182], [7.72, -0.729, 24.326], [4.218, 8.297, 22.939], [6.018, -0.873, 20.92], [2.547, 4.381, 20.832], [5.968, 7.185, 23.228], [4.236, 0.272, 20.712], [7.714, 0.524, 22.742], [5.975, 1.682, 21.085], [9.603, 8.121, 19.282], [9.47, 3.373, 24.753], [9.562, 6.919, 21.055], [7.72, 3.05, 22.937], [2.734, 8.637, 17.23], [7.814, 4.296, 16.492], [7.32, -0.763, 18.732], [10.682, 0.381, 16.34], [4.227, 1.647, 19.233], [7.372, -0.382, 15.944], [5.623, 2.852, 17.27], [1.024, 5.303, 16.4], [4.78, 4.811, 13.794], [2.138, 0.223, 13.532], [4.072, 0.323, 17.219], [6.399, 0.162, 14.113], [6.193, 8.123, 17.264], [4.249, 7.409, 16.233], [2.472, -0.838, 20.79], [5.86, 5.158, 10.423]]}, "run_times": ["melt and quench of 2 cells with the learned potential PET-MAD, 64 runs (159 atoms): 3,173 to 6,071 s each on 4 vCPUs (AMD EPYC).", "r²SCAN relaxation, 127 runs (159 atoms): 117 to 1,198 s each on 16 vCPUs (AMD EPYC, Intel Xeon).", "HSE06 single point, 4 runs (159 atoms): 474 to 796 s each on 16 vCPUs (AMD EPYC, Intel Xeon)."]}